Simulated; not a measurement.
{"formula": "MnC6O6N2H6S2F6", "space_group": "P-1", "property": "band gap and magnetic moments under pressure", "method": {"name": "r²SCAN+U+rVV10 (U = 1.7 eV on Mn), from cells of slightly less and more volume with the shape and atoms relaxed, at 0 K", "program": "dft", "known_error": "In our tests of r²SCAN on nine mostly stiff crystals without moments, the gap's dE/d ln V was on average 1.0 eV from the measured one and its dE/dP 7 meV per GPa, though a soft crystal's error per GPa can be many times that, and those tests say nothing of a magnet's slopes."}, "notes": ["Its molecules, chains or layers are only weakly bound to one another, so the modulus, and any slope per GPa, is rough.", "The remaining notes are on the crystal's structure and ground state.", "In our tests on oxides of divalent Mn or Ni, the gap in r²SCAN with a U was mostly too narrow, by up to 1.8 eV.", "r²SCAN+U+rVV10 can choose the wrong magnetic order, or give one to a crystal that really has none."], "caution": "Some of these results are doubtful; see the notes after them.", "structure": {"cell": {"a": 5.145, "b": 8.052, "c": 8.823, "alpha": 77.67, "beta": 75.42, "gamma": 75.4}, "sites": [["Mn", "1a", 0, 0, 0], ["C", "2i", 0.0794, 0.2991, 0.1617], ["C", "2i", 0.2306, 0.4123, 0.1906], ["C", "2i", 0.4168, 0.7813, 0.4259], ["O", "2i", 0.2153, 0.8246, 0.1738], ["O", "2i", 0.3384, 0.3712, 0.8206], ["O", "2i", 0.3844, 0.0547, 0.8488], ["N", "2i", 0.0358, 0.7924, 0.8665], ["H", "2i", 0.1272, 0.4651, 0.2993], ["H", "2i", 0.2414, 0.5197, 0.0921], ["H", "2i", 0.4376, 0.3401, 0.2001], ["S", "2i", 0.4883, 0.7941, 0.2088], ["F", "2i", 0.2755, 0.932, 0.4694], ["F", "2i", 0.2726, 0.6584, 0.4963], ["F", "2i", 0.3458, 0.2608, 0.5255]], "relaxed_in": "r²SCAN+U+rVV10 (U = 1.7 eV on Mn)", "starting_structure": "a measured one from the Crystallography Open Database"}, "values": {"gap_slope_with_pressure_meV_per_GPa": -69.5, "gap_slope_with_log_volume_eV": 0.84, "least_direct_gap_slope_with_log_volume_eV": 1.46, "log_moment_slope_with_log_volume": -0.02, "hydrostatic_bulk_modulus_GPa": 12.1}, "ground_state": {"method": "r²SCAN+U+rVV10", "program": "dft", "energy_above_hull_meV_per_atom": 286, "band_gap_eV": 4.59, "magnetic_order": "ferromagnetic", "kind_of_order_is_decided_in_this_method": false}, "notes_on_the_results": {"notes": ["With 2% less and more volume (steps of 0.02 in ln V), and the shape and atoms relaxed, in the same magnetic order, the pressure changes by +0.26 and −0.22 GPa, which is a bulk modulus of 12.1 GPa. Each 1% of volume changes a by 0.17%, b by 0.26% and c by 0.51%, and the angles too.", "The r²SCAN+U+rVV10 gap changes by −16 meV when squeezed and by +17 meV when stretched, so dE/d ln V is 0.84 eV and dE/dP is −69.5 meV per GPa.", "The least direct gap changes by −30 meV when squeezed and by +29 meV when stretched, so its dE/d ln V is 1.46 eV and its dE/dP is −121.5 meV per GPa.", "The integral of the spin density's size, which is 0.17 μB per atom, changes by +0.03% when squeezed and by −0.03% when stretched, so d ln m/d ln V is −0.02. The net moment doesn't change.", "A slope of under 1 eV in the volume is within the method's error, so even its sign is unsure.", "The remaining notes are on the crystal's structure and ground state.", "The crystal's relaxation moved far from the starting structure.", "Its volume ends 9% smaller and its cell's c ends 10% shorter than in the measured structure from which it began. The calculation leaves out thermal and zero-point expansion.", "The magnetic order is undecided, since the lowest states are too close to rank with confidence.", "The gap depends on the order: in r²SCAN+U+rVV10 and on the same k-points, another state, with opposed spins and no net moment, has a gap that is 0.16 eV wider."]}, "run_times": {"this_property": ["r²SCAN+U+rVV10 relaxation in a fixed cell, 11 runs (29 atoms, 120 k-points, spin-polarised): from 30 s (1 step) to 1.9 min (8 steps) on 16 vCPUs (AMD EPYC), summing to 14 min.", "r²SCAN+U+rVV10 single point with band energies, 3 runs (29 atoms, 120 k-points, spin-polarised): from 26 s (bands at 37 k-points) to 43 s (bands at 83 k-points) on 16 vCPUs (AMD EPYC), summing to 1.8 min.", "Together these used 4.1 vCPU-hours."]}}